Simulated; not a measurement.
{"title": "C(CH₃)₃* → H* + CH₂C(CH₃)₂(g), at two atoms of one trimer (As–C(CH₃)₃ and bare As) on GaAs(111)B-2×2", "sort": "β-hydride elimination", "process": "epitaxy on GaAs from the vapour, or its doping, pretreatment or contamination", "equation": "C(CH₃)₃* → H* + CH₂C(CH₃)₂(g)", "surface": "GaAs(111)B-2×2: one As trimer and one rest atom in each 2×2 unit. It is clean but for the reacting site. The site is two atoms of one trimer (As and As), of which the first bears C(CH₃)₃ and the second nothing. In the equation, * marks a group on the surface.", "series": [{"series": "β-hydride elimination, as the reaction changes (crystal: GaAs; face: (111)B-2×2; cover of the other sites: none; site: two atoms of one trimer; other atom's group: nothing)", "what_changes": "the reaction", "here": "C(CH₃)₃* → H* + CH₂C(CH₃)₂(g), at two atoms of one trimer (As–C(CH₃)₃ and bare As)"}, {"series": "β-hydride elimination, as the face changes (reaction: C(CH₃)₃* → H* + CH₂C(CH₃)₂(g); crystal: GaAs; cover of the other sites: none; other atom's group: nothing)", "what_changes": "the face", "here": "(111)B-2×2, at two atoms of one trimer (As–C(CH₃)₃ and bare As)"}, {"series": "β-hydride elimination, as the crystal changes (reaction: C(CH₃)₃* → H* + CH₂C(CH₃)₂(g); face: (111)B-2×2; cover of the other sites: none; other atom's group: nothing; at two atoms of one trimer (As–C(CH₃)₃ and bare As))", "what_changes": "the crystal", "here": "GaAs"}], "method": {"slab": "The slab has 6 atomic layers, and was built at the bulk's r²SCAN+rVV10 lattice constants. Its lowest two layers are held, as is the underside's ending of H on three dangling bonds in four and AsH₃ on the fourth. The top's reconstruction and cover were chosen, and weren't tested against others. For this record DFT relaxed all but the 45 held atoms of the slab's 115 (Ga₃₆As₄₈C₄H₂₇), in a periodic cell of 13.83 by 13.83 Å at 60° (1.66 nm²) that is 30 Å high.", "dft": "Plane-wave PAW DFT in our DFT code, with a cutoff of 510 eV (around which the plane waves fade out), a 2×2 mesh of k-points shifted from Γ by 0.5 and 0.5 of a step, Gaussian smearing of 0.02 eV and a dipole correction. Each gas is one molecule in a box, at the same cutoff. Structures were converged on r²SCAN+rVV10's own forces, to 0.03 eV/Å unless a doubt says otherwise, by our optimiser, in which a learned potential only chooses the next point. Each energy is then a single point with a search for lower electronic states, magnetic ones included. The values in HSE06-D3(BJ), rev-vdW-DF2 and RPBE are such single points on r²SCAN+rVV10's structures, and not those methods' own minima or saddles. RPBE has no dispersion term, so can put a state that dispersion binds, as it does a large adsorbed molecule, far too high.", "search": "Paths were searched with the potential PET-MAD (PET-MAD-S 1.6, learned from r²SCAN without spin), with D3(BJ) added. From 9 choices of reacting atoms it relaxed 112 poses with the bonds half made, tried to climb from 16 of them to saddles, and drove the bonds from 10 other starts, and found 9 paths, repeats included. The choices were of these sorts: the group's β H atom goes to the As atom that bore the alkyl; the group's β H atom goes to a surface As atom that is bonded to its site. 4 of the lowest paths were then tried in DFT. The record gives one that runs downhill from the gas if there is one, and otherwise the lowest, preferring those without side reactions. Each saddle has a negative curvature in DFT, and was followed down on both sides. A lower path, or another reaction altogether, may exist.", "zero_point_terms": "They are harmonic, from the vibrations of 17 atoms at and around the reacting bonds, with all the others held. Each is for r²SCAN+rVV10's own states, and needn't suit a method whose value is between others.", "warnings": "The optimiser's points go through the program's interface for dynamics, which can warn of a trajectory's energy whenever the search jumps to an unrelated structure. A real change of electronic state at a given structure shows against its single point, and is then listed as a doubt."}, "known_errors": ["Too few measurements were found to check this sort of step. Against 2 barriers to ethylene's leaving from ethyl groups on Si(001), with and without Ge, with zero-point terms added and the lowest of our mechanisms for each, r²SCAN+rVV10 was off by 0.06 eV on average (3% of their mean size), and too high in 1. On the same structures the error was 0.17 eV (9%) in HSE06-D3(BJ), 0.16 eV (8%) in rev-vdW-DF2, 0.59 eV (31%) in RPBE. Both references rest on desorption peaks with an assumed prefactor, and are uncertain by about 15%.", "In 94 random steps of this kind, a second search with two to four times the tries found a path more than 0.1 eV lower, or one with no barrier, in 6, where barriers averaged 1.0 eV. Six slower ones hadn't ended, and neither search can find a mechanism that wasn't among its routes.", "On our structures, mostly of non-metals, VASP's single points repeated 133 of r²SCAN+rVV10's barriers to 0.008 eV on average (1% of their mean size), and 159 reaction energies to 0.012 eV (1%). A finer k-mesh moved such values by under 0.01 eV on average (under 1%), and by 0.17 eV at most.", "Energies are electronic ones, extrapolated to no smearing, with no zero-point, thermal or entropy terms and no spin–orbit coupling. They hold for this slab and coverage, and the slab's size wasn't varied for this case."], "doubts": ["Some of these results are doubtful; see the notes after them."], "reacting_bonds": {"site_and_mechanism": "the group's β H atom goes to the As atom that bore the alkyl", "bonds_to_form": ["H114–As97"], "bonds_to_break": ["C112–H114", "As97–C103"], "bonds_free_to_break_or_stay": ["As97–C112"]}, "outcome": "Two saddles were found on the path.", "values": [{"quantity": "barrier", "definition": "The energy of saddle 2 less that of the surface before the step. It's the path's largest rise from a minimum to a later saddle.", "eV": {"r²SCAN+rVV10": 1.31, "HSE06-D3(BJ)": 1.44, "rev-vdW-DF2": 1.22, "RPBE": 0.87}, "agreement": "The slab's 3 methods with dispersion span 0.22 eV, or 17% of r²SCAN+rVV10's value.", "zero_point_term_to_add_eV": {"r²SCAN+rVV10": -0.22}}, {"quantity": "reverse barrier, with further reactions", "definition": "The energy of saddle 2 less that of the path's end. It's the largest such rise on the way back from the path's end. It isn't that of the equation as written, since other bonds have changed too (in the path's end, As97–As98 parted).", "eV": {"r²SCAN+rVV10": 0.48, "HSE06-D3(BJ)": 0.59, "rev-vdW-DF2": 0.45, "RPBE": 0.52}, "agreement": "The slab's 3 methods with dispersion span 0.14 eV, or 29% of r²SCAN+rVV10's value.", "zero_point_term_to_add_eV": {"r²SCAN+rVV10": -0.07}}, {"quantity": "reaction energy, with further reactions", "definition": "The energy of the products apart less that of the surface before the step. It's negative where the step releases energy. The surface after was relaxed from this path's end, and may not be in its lowest form. It isn't that of the equation as written, since other bonds have changed too (in the surface after the step, As97–As98 parted).", "eV": {"r²SCAN+rVV10": 1.16, "HSE06-D3(BJ)": 1.28, "rev-vdW-DF2": 1.07, "RPBE": 0.16}, "agreement": "The slab's 3 methods with dispersion agree on the sign, and span 0.21 eV, or 18% of r²SCAN+rVV10's value. RPBE, without dispersion, has the same sign as r²SCAN+rVV10.", "zero_point_term_to_add_eV": {"r²SCAN+rVV10": -0.17}}, {"quantity": "reaction energy before anything leaves, with further reactions", "definition": "The energy of the path's end less that of the surface before the step. It isn't that of the equation as written, since other bonds have changed too (in the path's end, As97–As98 parted).", "eV": {"r²SCAN+rVV10": 0.83, "HSE06-D3(BJ)": 0.85, "rev-vdW-DF2": 0.77, "RPBE": 0.35}, "agreement": "The slab's 3 methods with dispersion agree on the sign, and span 0.08 eV, or 10% of r²SCAN+rVV10's value. RPBE, without dispersion, has the same sign as r²SCAN+rVV10.", "zero_point_term_to_add_eV": {"r²SCAN+rVV10": -0.15}}, {"quantity": "desorption energy of what leaves, with further reactions", "definition": "The energy of the products apart less that of the path's end. It includes the surface's relaxation afterwards, and no barrier to it was searched for. It isn't that of the equation as written, since other bonds have changed too (in the surface after the step, As97–As98 parted; in the path's end, As97–As98 parted).", "eV": {"r²SCAN+rVV10": 0.33, "HSE06-D3(BJ)": 0.43, "rev-vdW-DF2": 0.3, "RPBE": -0.2}, "agreement": "The slab's 3 methods with dispersion agree on the sign, and span 0.13 eV, or 39% of r²SCAN+rVV10's value. RPBE, without dispersion, has the opposite sign to r²SCAN+rVV10.", "zero_point_term_to_add_eV": {"r²SCAN+rVV10": -0.02}}], "rate_constants": {"about": "log₁₀ of rates in s⁻¹ over one saddle at one site, by harmonic transition-state theory. Each takes its method's energies, and r²SCAN+rVV10's quantum vibrations of the atoms that the zero-point terms cover, with those under 50 cm⁻¹ raised to that. The spread is that of the methods with dispersion. It isn't the whole error, since tunnelling, other paths, anharmonic motion and the other atoms' entropy are left out. None is given where a barrier is too low for the theory, or from a molecule that the method binds by under 3kT. They haven't been checked against measurements, and aren't rates of growth or etching.", "tables": [{"of": "From the surface before the step over saddle 2.", "rates": [{"celsius": 400, "log10_per_second": {"r²SCAN+rVV10": 6.0, "HSE06-D3(BJ)": 5.0, "rev-vdW-DF2": 6.7, "RPBE": 9.3}, "spread_in_decades": 1.7}, {"celsius": 550, "log10_per_second": {"r²SCAN+rVV10": 7.6, "HSE06-D3(BJ)": 6.8, "rev-vdW-DF2": 8.2, "RPBE": 10.3}, "spread_in_decades": 1.4}, {"celsius": 700, "log10_per_second": {"r²SCAN+rVV10": 8.7, "HSE06-D3(BJ)": 8.1, "rev-vdW-DF2": 9.2, "RPBE": 11.0}, "spread_in_decades": 1.1}]}]}, "notes": ["The search met a form of the surface 0.14 eV below the one that it began from, and energies count from the lower. A state that doesn't share that form may be too high by about as much.", "Where two minima follow each other on the path, the saddle between them wasn't located. They can differ in conformation or in bonding."], "states": {"about": "All of these are r²SCAN+rVV10's, unless a key names another method. An atom's number is its place in the cell, and a bonded neighbour is any atom within about 1.3 times the sum of the covalent radii, which at a saddle can be a mere contact. Energies count from the surface before the step, with any arriving gas far away. An imaginary wavenumber is from DFT's curvature along a direction that the optimiser's model gave, so its size is a lower limit. Stiff vibrations are the harmonic ones above 1300 cm⁻¹, of the atoms around the reacting bonds alone. Bader's charges are left out where their basins were doubtful, and on a slab with covalent bonds between like atoms, where their signs can mislead. Löwdin's are on another scale, and are too positive by the electrons that their orbitals miss, as their mean shows. Atoms' moments are Hirshfeld's. A slab's gap and edges are those of the whole thin slab at its k-points, surface states and underside included, so they aren't the material's own. Those points omit Γ, so they can overstate even the slab's gap, and serve only to compare states. Where a molecule has no bound empty level, its LUMO is a state of its box. The dipole is the whole cell's, and is positive where its positive end is on top.", "in_order": [{"state": "the surface before the step", "is": "a minimum", "energy_eV": 0.0, "lengths_Å": {"H114–As97": 3.05, "C112–H114": 1.09, "As97–C103": 2.03, "As97–C112": 2.83}, "bonded_neighbours_Å": {"As97": "C103 2.03, As4 2.44, As99 2.51", "C103": "C108 1.51, C112 1.52, C104 1.53, As97 2.03", "C112": "H115 1.09, H114 1.09, H113 1.10, C103 1.52", "H114": "C112 1.09"}, "loewdin_charges_e": {"As97": 0.23, "C103": -0.01, "C112": -0.45, "H114": 0.17, "mean of all atoms": 0.03}, "moments_muB": {"cell": 1.0, "As98": 0.64}, "gap_eV": {"r²SCAN+rVV10": 1.05, "HSE06-D3(BJ)": 1.46}, "band_edges_from_the_vacuum_eV": {"r²SCAN+rVV10": {"highest_filled": -4.82, "lowest_empty": -3.77}, "HSE06-D3(BJ)": {"highest_filled": -5.04, "lowest_empty": -3.58}}, "dipole_e_Å": -1.28}, {"state": "the path's start", "is": "a minimum", "energy_eV": 0.0, "lengths_Å": {"H114–As97": 3.05, "C112–H114": 1.09, "As97–C103": 2.03, "As97–C112": 2.83}}, {"state": "saddle 1", "is": "a saddle", "energy_eV": 0.49, "lengths_Å": {"H114–As97": 3.18, "C112–H114": 1.09, "As97–C103": 2.57, "As97–C112": 3.11}, "angles_deg": {"C112–H114–As97": 77, "C103–As97–H114": 42, "C112–As97–H114": 20}, "imaginary_wavenumber_per_cm": 57, "bonded_neighbours_Å": {"As97": "As99 2.47, As4 2.54, As98 2.56", "C103": "C108 1.49, C112 1.49, C104 1.50", "C112": "H114 1.09, H115 1.09, H113 1.10, C103 1.49", "H114": "C112 1.09"}, "loewdin_charges_e": {"As97": 0.14, "C103": 0.09, "C112": -0.45, "H114": 0.18, "mean of all atoms": 0.03}, "moments_muB": {"cell": 1.0, "C103": 0.42, "As98": 0.16}, "gap_eV": {"r²SCAN+rVV10": 0.95, "HSE06-D3(BJ)": 1.33}, "dipole_e_Å": -1.22, "other_bonds_since_the_reactants": "As97–As98 formed"}, {"state": "intermediate 1", "is": "a minimum", "energy_eV": 0.39, "lengths_Å": {"H114–As97": 3.66, "C112–H114": 1.09, "As97–C103": 3.57, "As97–C112": 3.69}, "other_bonds_since_the_reactants": "As97–As98 formed"}, {"state": "intermediate 2", "is": "a minimum", "energy_eV": 0.42, "lengths_Å": {"H114–As97": 3.16, "C112–H114": 1.11, "As97–C103": 4.14, "As97–C112": 4.0}, "other_bonds_since_the_reactants": "As97–As98 formed"}, {"state": "saddle 2", "is": "a saddle", "energy_eV": 1.31, "lengths_Å": {"H114–As97": 1.74, "C112–H114": 1.49, "As97–C103": 3.78, "As97–C112": 3.2}, "angles_deg": {"C112–H114–As97": 164, "C103–As97–H114": 24, "C112–As97–H114": 7}, "imaginary_wavenumber_per_cm": 1067, "bonded_neighbours_Å": {"As97": "H114 1.74, As4 2.44, As99 2.48, As98 2.99", "C103": "C112 1.37, C108 1.49, C104 1.49", "C112": "H113 1.09, H115 1.09, C103 1.37", "H114": "As97 1.74"}, "loewdin_charges_e": {"As97": 0.05, "C103": 0.15, "C112": -0.36, "H114": 0.09, "mean of all atoms": 0.03}, "moments_muB": {"cell": 1.0, "As98": 0.53, "C103": 0.21}, "gap_eV": {"r²SCAN+rVV10": 1.04, "HSE06-D3(BJ)": 1.42}, "dipole_e_Å": -1.16}, {"state": "the path's end", "is": "a minimum", "energy_eV": 0.83, "lengths_Å": {"H114–As97": 1.53, "C112–H114": 3.01, "As97–C103": 3.88, "As97–C112": 4.01}, "bonded_neighbours_Å": {"As97": "H114 1.53, As4 2.45, As99 2.50", "C103": "C112 1.33, C108 1.50, C104 1.50", "C112": "H115 1.08, H113 1.08, C103 1.33", "H114": "As97 1.53"}, "loewdin_charges_e": {"As97": 0.1, "C103": 0.1, "C112": -0.36, "H114": 0.03, "mean of all atoms": 0.03}, "moments_muB": {"cell": 1.0, "As98": 0.72}, "gap_eV": {"r²SCAN+rVV10": 1.08, "HSE06-D3(BJ)": 1.49}, "dipole_e_Å": -1.48}, {"state": "the surface after the step", "is": "a minimum", "lengths_Å": {"H114–As97": 1.53}, "stiff_vibrations_per_cm": [2094], "bonded_neighbours_Å": {"As97": "H114 1.53, As4 2.45, As99 2.49", "H114": "As97 1.53"}, "loewdin_charges_e": {"As97": 0.1, "H114": 0.03, "mean of all atoms": 0.03}, "moments_muB": {"cell": 1.0, "As98": 0.72}, "gap_eV": {"r²SCAN+rVV10": 1.08, "HSE06-D3(BJ)": 1.49}, "band_edges_from_the_vacuum_eV": {"r²SCAN+rVV10": {"highest_filled": -5.28, "lowest_empty": -4.2}, "HSE06-D3(BJ)": {"highest_filled": -5.45, "lowest_empty": -3.97}}, "dipole_e_Å": -1.53}, {"state": "the leaving gas", "is": "a molecule of C₄H₈", "bonded_neighbours_Å": {"C103": "C112 1.33, C104 1.50, C108 1.50", "C112": "H113 1.08, H115 1.08, C103 1.33"}, "loewdin_charges_e": {"C103": 0.1, "C112": -0.36, "mean of all atoms": 0.04}, "homo_lumo_gap_eV": {"r²SCAN+rVV10": 5.79, "HSE06-D3(BJ)": 6.18}}]}, "structures": {"about": "Positions in Å of the reacting groups and the atoms that hold them, with the vacuum along +z. The slab is periodic in its plane, so two bonded atoms may be printed a cell apart. The minima and saddles are r²SCAN+rVV10's.", "the path's start": "As4 8.06 2.03 16.23; As97 8.89 2.64 18.44; As98 11.11 4.84 18.47; As99 8.68 5.14 18.55; C103 7.55 2.00 19.82; C104 8.19 2.36 21.16; H105 7.57 1.96 21.97; H106 9.19 1.92 21.26; H107 8.26 3.44 21.30; C108 6.17 2.62 19.70; H109 6.20 3.71 19.78; H110 5.70 2.37 18.75; H111 5.52 2.24 20.50; C112 7.49 0.49 19.63; H113 6.88 0.04 20.42; H114 7.05 0.22 18.67; H115 8.49 0.04 19.69", "saddle 1": "As4 8.10 2.07 16.26; As97 8.59 2.88 18.61; As98 10.79 4.19 18.51; As99 8.61 5.35 18.48; C103 7.06 2.72 20.67; C104 8.08 2.50 21.74; H105 7.57 2.31 22.70; H106 8.71 1.63 21.53; H107 8.72 3.37 21.88; C108 6.27 3.99 20.74; H109 6.90 4.85 20.97; H110 5.72 4.18 19.82; H111 5.53 3.90 21.55; C112 6.29 1.52 20.21; H113 5.57 1.21 20.98; H114 5.71 1.75 19.31; H115 6.94 0.66 20.01", "saddle 2": "As4 8.07 2.05 16.22; As97 8.41 2.70 18.55; As98 10.93 4.31 18.52; As99 8.62 5.17 18.53; C103 5.74 3.85 20.95; C104 6.61 3.93 22.16; H105 6.03 4.25 23.03; H106 7.08 2.97 22.39; H107 7.39 4.68 22.01; C108 5.05 5.10 20.54; H109 4.41 5.48 21.35; H110 5.78 5.89 20.33; H111 4.44 4.96 19.65; C112 5.67 2.70 20.19; H113 4.91 2.63 19.42; H114 6.82 2.74 19.25; H115 5.99 1.76 20.63", "the path's end": "As4 8.05 2.04 16.19; As97 8.09 2.69 18.55; As98 11.05 4.57 18.49; As99 8.65 5.12 18.53; C103 5.52 3.89 21.20; C104 6.74 4.06 22.05; H105 6.55 4.76 22.87; H106 7.09 3.11 22.46; H107 7.56 4.50 21.46; C108 5.01 5.14 20.55; H109 4.77 5.90 21.30; H110 5.77 5.58 19.90; H111 4.12 4.95 19.95; C112 4.92 2.71 21.03; H113 4.04 2.61 20.41; H114 6.59 2.98 18.54; H115 5.30 1.81 21.50"}, "notes_on_the_results": {"doubts": ["By the path's end, As97–As98 parted too. The equation doesn't show that, and the energies include it."]}, "run_times": ["relaxations with the learned potential PET-MAD and D3(BJ) (115 atoms): 52 s on 8 vCPUs (AMD EPYC).", "search for the step's paths with the learned potential PET-MAD and D3(BJ) (115 atoms): 2,645 s on 16 vCPUs (AMD EPYC).", "r²SCAN+rVV10 relaxation in our DFT code, with the learned potential PET-MAD choosing the steps, 6 runs (103 to 115 atoms): 376 to 1,814 s each on 32 vCPUs (AMD EPYC, Intel Xeon).", "r²SCAN+rVV10 single point in our DFT code, with a search for lower electronic states, 12 runs (103 to 115 atoms): 207 to 1,830 s each on 32 vCPUs (AMD EPYC, Intel Xeon).", "r²SCAN+rVV10 search for saddles and their ends in our DFT code, with the learned potential PET-MAD choosing the steps (115 atoms): 10,069 s on 32 vCPUs (AMD EPYC).", "search for the lowest product with the learned potential PET-MAD and D3(BJ) (115 atoms): 169 s on 16 vCPUs (Intel Xeon).", "r²SCAN+rVV10 relaxation of a molecule in our DFT code, with the learned potential PET-MAD choosing the steps (12 atoms): 20 s on 8 vCPUs (AMD EPYC).", "r²SCAN+rVV10 single point of a molecule in our DFT code, with a search for lower electronic states (12 atoms): 80 s on 8 vCPUs (AMD EPYC 9755).", "rev-vdW-DF2 single point of a molecule in our DFT code, with a search for lower electronic states (12 atoms): 30 s on 8 vCPUs (AMD EPYC 9755).", "RPBE single point of a molecule in our DFT code, with a search for lower electronic states (12 atoms): 10 s on 8 vCPUs (AMD EPYC).", "HSE06-D3(BJ) single point of a molecule in our DFT code, with a search for lower electronic states (12 atoms): 47 s on 8 vCPUs (AMD EPYC 9755).", "rev-vdW-DF2 single point in our DFT code, with a search for lower electronic states (115 atoms): 136 s on 32 vCPUs (AMD EPYC).", "RPBE single point in our DFT code, with a search for lower electronic states (115 atoms): 190 s on 32 vCPUs (AMD EPYC).", "HSE06-D3(BJ) single point in our DFT code, with a search for lower electronic states (115 atoms): 42 s on one H100.", "rev-vdW-DF2 single points on 4 structures in our DFT code, with a search for lower electronic states (115 atoms): 1,795 s on 32 vCPUs (Intel Xeon).", "RPBE single points on 4 structures in our DFT code, with a search for lower electronic states (115 atoms): 563 s on 32 vCPUs (AMD EPYC).", "HSE06-D3(BJ) single points on 4 structures in our DFT code, with a search for lower electronic states (115 atoms): 176 s on one H100.", "r²SCAN+rVV10 force constants by finite differences in our DFT code, 5 runs (103 to 115 atoms): 990 to 9,265 s each on 32 vCPUs (AMD EPYC, Intel Xeon).", "r²SCAN+rVV10 force constants by finite differences in our DFT code (12 atoms): 424 s on 8 vCPUs (AMD EPYC 9755)."]}